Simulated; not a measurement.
{"formula": "Ca3AlN3", "space_group": "P2_1/c", "property": "point defect", "of": {"defect": "interstitial Al"}, "method": {"name": "HSE06 supercell at one k-point, with the atoms held where r²SCAN left them after a search in PBEsol, and corrected for its size", "program": "VASP 6.6.1, with our DFT code for the band gap and the permittivities, and pydefect 0.10.1 for the correction"}, "notes": ["Charges from +3 to +1 were calculated, in a supercell of 112 atoms whose images lie 12.2 Å apart. There, at one mean-value k-point, away from Γ, VASP relaxed nine defect structures with PBEsol, and then, with r²SCAN, the best at each charge that the defect held. A relaxation stops, often at its first step in the second functional, once it is predicted to gain under 4 meV more in the first or 8 meV in the second, and that gain is counted. One that runs out of steps may have up to 50 meV left. The size correction (after Kumagai and Oba) uses a static permittivity of 15 to 22 by axis.", "Only its likeliest places were calculated, so a lower one may have been missed. Only the nearest neighbours are listed, so longer bonds may be left out.", "The remaining notes are on the crystal's structure and ground state.", "The gap in r²SCAN is typically 20 to 30% too narrow, by our tests."], "caution": "Some of these results are doubtful; see the notes after them.", "values": {"host_band_gap_eV": 3.64, "stable_charges": null, "transition_levels": [{"charges": "+3/+1", "above_valence_band_eV": null, "below_conduction_band_eV": null}, {"charges": "+1/0", "above_valence_band_eV": null, "below_conduction_band_eV": null}]}, "structure": {"cell": {"a": 6.854, "b": 6.099, "c": 9.761, "beta": 93.83}, "sites": [["Ca", "4e", 0.076, 0.1419, 0.1495], ["Ca", "4e", 0.3529, 0.7175, 0.8047], ["Ca", "4e", 0.3729, 0.2069, 0.9238], ["Al", "4e", 0.1601, 0.5904, 0.0601], ["N", "4e", 0.1033, 0.0389, 0.3823], ["N", "4e", 0.2585, 0.6242, 0.5288], ["N", "4e", 0.3397, 0.0685, 0.6762]], "relaxed_in": "r²SCAN", "starting_structure": "a calculated one from the Materials Project"}, "ground_state": {"method": "r²SCAN", "program": "our DFT code", "energy_above_hull_meV_per_atom": 0, "magnetic_order": "none"}, "notes_on_the_results": {"notes": ["VASP then ran HSE06 on two of the defect's structures and on the perfect cell, with the atoms held. Those are the states that were stable in r²SCAN or might become so, and the hybrid hasn't tested any other charge. The valence-band top is the perfect cell's highest level, moved by r²SCAN's step from its k-point to the true top, and the gap of 3.6 eV is HSE06's by our DFT code.", "The study in r²SCAN has these doubts. Whether a charge more negative than +2 is stable isn't known, since that turns on an energy that this method can't give. The hybrid ran only on its structures, so a level beside a charge of 0 isn't settled here either.", "As the Fermi level rises through the gap, the defect's charge seems to go from +3 to +1, then 0. (+3/+1) isn't settled: at a charge of +2, the search for a trapped electron found only one that has at most a quarter of its orbital on any one atom, and whose depth this method can't give. Whatever that state's energy, the charges +3 and +1 cross 2.88 eV above the valence-band top and 0.76 eV below the conduction-band bottom. The charge of +1 may not be stable at all, since the state at a charge of +2 may lie lower. (+1/0) is shallow: no supercell had that charge, and a hydrogen-like model with a calculated band mass of 0.39 free-electron masses binds it by roughly 0.018 eV. No negative state was found to be stable in the gap.", "Counting from the valence-band top, the study from r²SCAN's energies, in the same gap, has (+3/+1) unsettled at 2.87 eV; (+1/0) shallow, about 0.018 eV from the conduction-band bottom by a hydrogen-like model. Not all of that study's levels are settled.", "At a charge of +3, it has 4 N at 1.88 to 2.03 Å, and one Ca atom has moved 1.2 Å away from it. At a charge of +1, it has 3 N at 1.89 to 2.12 Å, and one Ca atom has moved 1.5 Å away from it.", "No run was made at a charge of 0, so a deeper state there isn't ruled out. No run was made at a negative charge, since the search stops where PBEsol shows no level of the defect's own for more electrons, so such a state isn't ruled out.", "HSE06 often makes so wide a gap too narrow, by a few tenths of an eV or, in the widest, by over 2 eV, so levels may lie further from one edge or both than is given, and one just inside the true gap may be missed."], "on_the_method": {"known_error": "This sort of defect wasn't checked systematically, but donors' levels deeper than 0.1 eV were 0.3 eV from measured ones on average, and anion vacancies' 0.5 eV."}}, "run_times": {"this_property": ["Our DFT code, r²SCAN single point (28 atoms, 24 k-points): 16 s on 4 vCPUs (AMD EPYC).", "Our DFT code, HSE06 single point with band energies (28 atoms, 18 k-points, bands at 6 k-points): 2.1 min on 16 vCPUs (AMD EPYC).", "Our DFT code, r²SCAN single point with band energies (28 atoms, 48 k-points, bands at 4 k-points): 11 s on 16 vCPUs (AMD EPYC).", "Our DFT code, r²SCAN DFPT Γ-point phonons, permittivity and Born charges with their ground state (28 atoms, 24 k-points, further k-points of its own for the field's response): 81 s on 16 vCPUs (AMD EPYC).", "pydefect, finite-size charge corrections, 19 runs: 2 to 10 s each on 4 vCPUs, summing to 58 s.", "Its runs, timed or not, include those on the perfect crystal, and the semilocal search for the defect's structures."]}}